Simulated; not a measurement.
{"fragment": "NHNH", "formula": "H2N2", "face": "Ir(100)", "about": "Part of a network of reactions for the thermal atomic layer deposition of Ir on itself. The slab was cut from the crystal at rev-vdW-DF2's lattice (a = 3.859 Å), and is 7.7 Å thick, with its lowest 60% of atoms held. In rev-vdW-DF2 its surface energy is 22% above that of the lowest face that was tried, (111). In rev-vdW-DF2's tests of this slab with Cl, CO and an adatom, a finer k-mesh than the energies' moved an energy of adsorption by up to 0.009 eV (0.5%), a wider cell (where the site was the same) by 0.02 eV (0.9%), and more held layers by 0.06 eV (3.3%), where the percentages are of those energies' mean size. This face is as it was cut. A real clean Ir(100) takes on a denser, nearly hexagonal top layer, which many adsorbates undo, and which wasn't calculated.", "method": "Plane-wave PAW DFT. rev-vdW-DF2 made the structures and vibrations, from starts that learned potentials proposed, and r²SCAN+rVV10, optB88-vdW and RPBE are single points on those structures. optB88-vdW is close kin to rev-vdW-DF2, so their agreement shows little, and RPBE has no dispersion, so it binds large fragments too weakly. A star marks what is adsorbed. Each fragment is alone in its cell on a clean face, where a film that grows is crowded and rough. Energies are electronic, with no zero-point energy unless they say so. The slab is Ir80, with its lowest 48 atoms held, in a cell of 1.19 nm² by 22.5 Å, with a dipole correction. Its k-mesh is 2×2 shifted for structures and 3×3 shifted for energies, which are extrapolated from a Gaussian smearing of 0.2 eV. Each energy had a search for lower electronic states. rev-vdW-DF2's also tested for a magnet, and the other methods have spin only where it found one. Free molecules and solids were relaxed in rev-vdW-DF2 too, in cells and meshes of their own, and each method has one cutoff for them and the slab. Atoms count as bonded within 1.22 times the sum of their covalent radii plus 0.1 Å, and hollows of different stacking aren't told apart. Wavenumbers are with the slab held still, so by the reduced mass the stretch of a bond to one of its atoms is too low, by up to about half where that atom is much the lighter.", "search": "The learned potential PET-MAD relaxed 40 starts, which were made by docking it at random sites. It then tried 16 changes to the lowest. Another learned potential relaxed 96 more starts. DFT relaxed 2 of the proposed structures.", "known_errors": ["Against 9 binding energies of H, O and small molecules on Ru, Rh and Ir, derived from measurements, the mean absolute error was 0.33 eV (29% of the mean size) in rev-vdW-DF2, 0.49 (43%) in r²SCAN+rVV10, 0.33 (29%) in optB88-vdW and 0.29 (25%) in RPBE. In rev-vdW-DF2, all of them were too strong. RPBE's error is mostly that of NH₃ and two alkanes, which it binds too weakly or not at all. In rev-vdW-DF2, 7 differences between them of over 0.2 eV (0.61 on average) were 25% off, and 100% had the right sign. So rev-vdW-DF2 missed our pass mark (0.2 eV and 25%, with differences under 50% off and 85% right in sign). Trends between faces are barely tested. No measured case had a halogen, a precursor or a large ligand, or was on Mo or a compound.", "A random 75 early fragments were searched again, about three times as hard and from another seed. In rev-vdW-DF2 that found a state over 0.1 eV lower (3% of a mean formation energy) in 6 of them, by at most 0.8 eV. The larger ones among them had had about 50 to 65 starts on PET-MAD, where later ones have 112."], "first_starts_that_became_something_else_on_PET-MAD": {"N2* + 2 H*": 1}, "adsorption_energy_eV": {"reaction": "NHNH(g) → NHNH*", "rev-vdW-DF2": -3.26, "r²SCAN+rVV10": -3.62, "optB88-vdW": -3.16, "RPBE": -2.25, "range": "1.37 eV, 45% of their mean size (0.46 eV without RPBE)", "signs": "agree"}, "formation_energy_eV": {"reaction": "2 NH3(g) → NHNH* + 2 H2(g)", "rev-vdW-DF2": -0.02, "r²SCAN+rVV10": -0.04, "optB88-vdW": 0.02, "RPBE": 1.0, "range": "1.04 eV, 385% of their mean size (0.06 eV without RPBE)", "signs": "differ, but only by RPBE's"}, "desorption": {"about": "Whole, by detailed balance with an ideal gas, assuming that every collision sticks with no barrier, on 15 sites a nm². It may react sooner. The adsorbate's atoms vibrate harmonically on a rigid slab, with imaginary modes and those under 50 cm⁻¹ raised to that, which understates the entropy of what is loosely bound.", "°C": [200, 300, 400], "rev-vdW-DF2_zero_point_change_on_adsorbing_eV": 0.11, "free_energy_of_adsorption_at_10_Pa_eV": {"rev-vdW-DF2": [-1.87, -1.6, -1.32], "r²SCAN+rVV10": [-2.23, -1.95, -1.68], "optB88-vdW": [-1.77, -1.49, -1.22], "RPBE": [-0.87, -0.59, -0.32]}, "log10_rate_constant_per_s": {"rev-vdW-DF2": [-15.8, -9.9, -5.8], "r²SCAN+rVV10": [-19.6, -13.0, -8.5], "optB88-vdW": [-14.7, -9.0, -5.0], "RPBE": [-5.1, -1.1, 1.7], "range": [14.5, 11.9, 10.2], "range_without_RPBE": [4.9, 4.0, 3.5]}}, "in_rev-vdW-DF2": {"bonded": "N to 2 Ir (×2)", "bonds_to_the_slab_Å": {"N1–Ir(s)": [2.08, 2.09], "N3–Ir(s)": [2.09, 2.09]}, "own_bonds_Å": {"N1–H2": 1.03, "N1–N3": 1.45, "N3–H4": 1.03}, "bader_charge_e": -0.49, "bader_charges_e": {"N1": -0.64, "H2": 0.4, "N3": -0.64, "H4": 0.4}, "work_function_eV": {"clean": 5.81, "with_it": 5.04}, "d_band_centre_of_the_bonded_atoms_when_clean_eV": -2.02, "largest_move_of_a_slab_atom_Å": 0.09, "wavenumbers_cm-1": "311 382 444 509 563 718 740 840 1187 1312 3339 3354", "poses_and_their_eV_above_it_on_the_structures_mesh": [["N to 2 Ir (×2)", 0.0], ["N to 2 Ir (×2)", 0.7]], "structure_Å": "N1 0.00 0.00 1.46; H2 0.00 -0.38 2.41; N3 0.00 1.45 1.46; H4 0.00 1.83 2.41; Ir(s) 1.41 -0.65 0.07; Ir(s) -1.41 -0.65 0.07; Ir(s) 1.41 2.10 0.07; Ir(s) -1.41 2.10 0.07"}, "run_times": ["a search for a fragment's poses with the learned potential PET-MAD (84 atoms): 155 s on 16 vCPUs (Intel Xeon).", "relaxations with a learned potential, and not DFT (84 atoms): 10 s on one shared H100.", "rev-vdW-DF2 relaxation of a slab, 3 runs (80 to 84 atoms): 58 to 219 s each on 16 vCPUs (Intel Xeon).", "rev-vdW-DF2 single point on a slab, with a search for lower electronic states, 3 runs (80 to 84 atoms): 42 to 414 s each on 16 vCPUs (AMD EPYC).", "r²SCAN+rVV10 single point on a slab, with a search for lower electronic states, 2 runs (80 to 84 atoms): 184 to 300 s each on 16 vCPUs (AMD EPYC, Intel Xeon).", "optB88-vdW single point on a slab, with a search for lower electronic states, 2 runs (80 to 84 atoms): 99 to 142 s each on 16 vCPUs (Intel Xeon).", "RPBE single point on a slab, with a search for lower electronic states, 2 runs (80 to 84 atoms): 84 to 94 s each on 16 vCPUs (Intel Xeon).", "rev-vdW-DF2 force constants of an adsorbate by finite differences in the DFT code (84 atoms): 667 s on 16 vCPUs (AMD EPYC)."]}